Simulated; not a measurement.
{"fragment": "TaF5", "formula": "TaF5", "covered_by": "C2H5*, 4 in the cell, or 2.9 a nm²", "face": "Al₃Ta(110)", "about": "Part of a network of reactions for the thermal atomic layer deposition of Al3Ta on itself. The slab was cut from the crystal at rev-vdW-DF2's lattice (a = 3.846, c = 8.550 Å), and is 8.1 Å thick, with its lowest 57% of atoms held and Al outermost. In rev-vdW-DF2 it had the lowest surface energy of 23 endings of 9 low-index faces that aren't polar, each in its smallest cell, at chemical potentials midway between those of the film's equilibria with its two neighbouring solids. In rev-vdW-DF2's tests of this slab with Cl, CO and an adatom, a finer k-mesh than the energies' moved an energy of adsorption by up to 0.01 eV (0.7%), a wider cell (where the site was the same) by 0.01 eV (0.6%), and more held layers by 0.04 eV (2.3%), where the percentages are of those energies' mean size.", "method": "Plane-wave PAW DFT in our DFT code. rev-vdW-DF2 made the structures and vibrations, from starts that learned potentials proposed, and r²SCAN+rVV10, optB88-vdW and RPBE are single points on those structures. optB88-vdW is close kin to rev-vdW-DF2, so their agreement shows little. RPBE has no dispersion, so it binds large fragments too weakly, to the slab and to each other. A star marks what is adsorbed. Energies are electronic, with no zero-point energy unless they say so. PET-MAD ran with D3 dispersion. The slab is Al66Ta18, with its lowest 48 atoms held, in a cell of 1.40 nm² by 27.5 Å, with a dipole correction. Its k-mesh is 2×2 shifted for structures and 3×3 for energies, which are extrapolated from a Gaussian smearing of 0.2 eV. Each energy had a search for lower electronic states. rev-vdW-DF2's also tested for a magnet, and the other methods have spin only where it found one. In a bond or a structure the slab's atoms are marked (s) and the layer's (l), and z is from the slab's highest atom under the layer alone. Atoms count as bonded within 1.22 times the sum of their covalent radii plus 0.1 Å, and hollows of different stacking aren't told apart. Wavenumbers are with the slab held still, so by the reduced mass the stretch of a bond to one of its atoms is too low, by up to about half where that atom is much the lighter. The layer is held still too, so the stretch of a heavy atom's bond to one of its light atoms can be several times too low. The layer's copies are spectators, and whatever the equation names is added to them. Every structure has that same count, which stay whole on the slab but are arranged anew, and its energy is taken against the layer alone, as its own search arranged it, which needn't be the lowest way. What is added can squeeze the spectators into the rest of a small cell, which can cost more than on a wide face at this coverage. Only a metal atom that is added, bare or in a complex, may bond to spectators, and not if one of its ligands is their like. Any other bond to one counts as another species, and so as another step. Whether such a layer would form, or last at a process's temperature, isn't tested here.", "the_layer_alone_in_rev-vdW-DF2": {"copies_by_their_bonds": {"C to 1 Al": 4}}, "known_errors": ["Against 9 binding energies of H, O and small molecules on Ru, Rh and Ir, derived from measurements, the mean absolute error was 0.33 eV (29% of the mean size) in rev-vdW-DF2, 0.49 (43%) in r²SCAN+rVV10, 0.33 (29%) in optB88-vdW and 0.29 (25%) in RPBE. In rev-vdW-DF2, all of them were too strong. RPBE's error is mostly that of NH₃ and two alkanes, which it binds too weakly or not at all. In rev-vdW-DF2, 7 differences between them of over 0.2 eV (0.61 on average) were 25% off, and 100% had the right sign. So rev-vdW-DF2 missed our pass mark (0.2 eV and 25%, with differences under 50% off and 85% right in sign). Trends between faces are barely tested. No measured case had a halogen, a precursor or a large ligand, or was on Mo or a compound.", "In all 26 whole reactions that were checked against tabulated enthalpies (of metal halides, carbonyls and RuO₄), all four methods put the way from the gaseous precursor to the film too far uphill, by a mean 1.6 to 1.9 eV a molecule (47% to 57% of the mean size). Their spread doesn't show this error, and how it's shared among the steps is unknown.", "That check is of clean faces. Among spectators only two values were checked, water's binding among O on Ru and CO's barrier to burning among O on Rh (with 0.44 of a layer, against the measured 0.5), and the mean absolute error was 0.18 eV (20% of the mean size) in rev-vdW-DF2, 0.33 (37%) in r²SCAN+rVV10, 0.18 (21%) in optB88-vdW and 0.27 (30%) in RPBE. These are too few for a pass.", "A lower arrangement may exist. A fragment that is no step's reactant has seldom had such a start.", "Of 161 random states and tops on covered faces, a search twice as long from another seed found one lower by over 0.1 eV for 29 (18%), by 1.12 eV at most, and only a higher one for 25. It found one for 1 of the 2 that had none.", "In 14 random cases with no spin in the narrower cells, VASP's r²SCAN+rVV10 gave the saddles' heights over their two ends within 0.008 eV of this program's on average (1.0% of their mean size), and 0.04 eV at worst."], "search": "The learned potential PET-MAD relaxed 56 starts, and then 32 changes to the lowest. The starts brought the free molecule down onto the layer or into a hole in it, or took its poses from the clean face, so a lower form may lie behind a barrier. Another learned potential relaxed the lowest again. DFT relaxed 6 of the proposed structures.", "reaction": "TaF5(g) → TaF5*", "its_energy_eV": {"covered": {"rev-vdW-DF2": -2.11, "r²SCAN+rVV10": -2.48, "optB88-vdW": -2.27, "RPBE": -0.65, "range": "1.83 eV, 97% of their mean size (0.37 eV without RPBE)", "signs": "agree"}, "clean": {"rev-vdW-DF2": -2.21, "r²SCAN+rVV10": -2.57, "optB88-vdW": -2.34, "RPBE": -0.88}}, "rise_from_the_clean_face_eV": {"rev-vdW-DF2": 0.1, "r²SCAN+rVV10": 0.09, "optB88-vdW": 0.08, "RPBE": 0.23, "range": "0.15 eV, 120% of their mean size (0.02 eV without RPBE)", "signs": "agree"}, "entrance": "PET-MAD pressed the molecule through the layer onto the slab and lifted it off in several ways, and DFT relaxed only the highest point of the lowest one or two, with the height of its centre held and springs that keep its bonds from stretching far, which can raise it. A point whose layer then moved by over 0.8 Å is passed over, so the easiest way in may be lower. It lay 5.8 Å from the slab, and at -0.11 eV against the free molecule in rev-vdW-DF2. So no clear barrier over the gas was seen, but the potential may hide one further in. The layer moved by up to 0.5 Å in that relaxation, so a point further in may lie higher.", "in_rev-vdW-DF2": {"bonded": "Ta to 4 Al and 1 Ta; F to 1 Al (×4)", "bonded_on_the_clean_face": "Ta to 4 Al and 1 Ta; F to 1 Al (×4)", "bonds_to_the_slab_Å": {"Ta1–Ta(s)": [2.7], "Ta1–Al(s)": [2.97, 2.99, 3.06, 3.07], "F3–Al(s)": [1.95], "F4–Al(s)": [1.94], "F5–Al(s)": [1.8], "F6–Al(s)": [1.8]}, "own_bonds_Å": {"Ta1–F2": 1.91, "Ta1–F3": 2.06, "Ta1–F4": 2.06, "Ta1–F5": 2.21, "Ta1–F6": 2.21}, "bader_charge_e": -2.3, "bader_charges_e": {"Ta1": 1.72, "F2": -0.67, "F3": -0.82, "F4": -0.82, "F5": -0.86, "F6": -0.86}, "work_function_eV": {"the_layer_alone": 4.45, "with_it": 4.59}, "to_the_nearest_spectators_Å": ["F3–C(l) 3.10", "F4–C(l) 3.13", "F5–H(l) 3.24"], "structure_Å": "Ta1 0.00 0.00 1.19; F2 1.79 0.01 1.86; F3 -1.56 -1.31 1.50; F4 -1.57 1.29 1.50; F5 0.72 -2.08 1.44; F6 0.69 2.08 1.43; Ta(s) -0.18 0.00 -1.51; Al(s) 1.25 -2.29 -0.27; Al(s) -1.68 2.12 -0.26; Al(s) -1.65 -2.13 -0.27; Al(s) 1.21 2.28 -0.28; C(l) -4.48 -2.18 2.01; C(l) -4.52 2.23 1.99; H(l) 2.40 -4.67 2.40"}, "run_times": ["a search for a fragment's layers with the learned potential PET-MAD (210 atoms): 9,324 s on 16 vCPUs (AMD EPYC).", "anneals by molecular dynamics, and relaxations with a learned potential, and not DFT (112 atoms): 101 s on one shared H100.", "relaxations with a learned potential, and not DFT, 2 runs (112 to 118 atoms): 2 s each on one shared H100.", "rev-vdW-DF2 relaxation of a slab in our DFT code, 11 runs (112 to 118 atoms): 183 to 1,016 s each on 16 vCPUs (AMD EPYC, Intel Xeon).", "rev-vdW-DF2 single point on a slab in our DFT code, with a search for lower electronic states, 6 runs (112 to 118 atoms): 31 to 1,040 s each on 16 vCPUs (AMD EPYC, Intel Xeon).", "a search for a fragment's poses with the learned potential PET-MAD (90 atoms): 678 s on 16 vCPUs (AMD EPYC).", "a search for a fragment's poses among spectators with the learned potential PET-MAD (118 atoms): 913 s on 16 vCPUs (Intel Xeon).", "r²SCAN+rVV10 single point on a slab in our DFT code, with a search for lower electronic states, 4 runs (112 to 118 atoms): 220 to 617 s each on 16 vCPUs (AMD EPYC, Intel Xeon).", "optB88-vdW single point on a slab in our DFT code, with a search for lower electronic states, 4 runs (112 to 118 atoms): 52 to 156 s each on 16 vCPUs (AMD EPYC, Intel Xeon).", "RPBE single point on a slab in our DFT code, with a search for lower electronic states, 4 runs (112 to 118 atoms): 49 to 71 s each on 16 vCPUs (AMD EPYC, Intel Xeon).", "rev-vdW-DF2 force constants of an adsorbate by finite differences in our DFT code (118 atoms): 1,083 s on 16 vCPUs (Intel Xeon).", "rev-vdW-DF2 relaxation with a molecule's height held in our DFT code, with the learned potential PET-MAD choosing the steps, 2 runs (118 atoms): 313 to 836 s each on 16 vCPUs (AMD EPYC, Intel Xeon)."]}